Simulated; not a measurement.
{"formula": "Pb2YbSbO6", "space_group": "C2/m", "property": "band gap", "method": {"name": "HSE06, without phonons or spin–orbit coupling", "program": "dft", "known_error": "We have no test on such magnets, and in our tests on 44 magnetic insulators of 3d metals HSE06 missed the measured gap by 0.7 eV on average."}, "notes": ["The least direct gap is taken within one spin.", "Spin–orbit coupling, which is left out, splits a partly filled f shell, and may change this gap markedly.", "Coordinates of k are in the reciprocal axes of the conventional cell.", "The remaining notes are on the crystal's structure and ground state.", "r²SCAN binds trivalent Yb too weakly, by about 0.6 eV for each Yb atom beyond its usual error, and divalent YbCl₂ by 0.4, in our tests against measurement. It also puts Yb's filled 4f levels too high, which narrows the gap of a compound of divalent Yb or closes it.", "r²SCAN can choose the wrong magnetic order, or give one to a crystal that really has none."], "caution": "The crystal's structure or ground state is in some doubt; see the notes after the results.", "structure": {"cell": {"a": 9.981, "b": 5.833, "c": 5.9, "beta": 124.92}, "sites": [["Pb", "4i", 0.2461, 0, 0.7254], ["Yb", "2a", 0, 0, 0], ["Sb", "2d", 0, 0.5, 0.5], ["O", "4i", 0.2645, 0, 0.1955], ["O", "8j", 0.0451, 0.2597, 0.3107]], "relaxed_in": "r²SCAN", "starting_structure": "a guess, made by putting other elements into another crystal's structure, and relaxing or resizing it with learned potentials"}, "values": {"band_gap_eV": 3.41, "gap_type": "between opposite spins", "valence_top_at": "zone-boundary point k = (0.5, 0.5, −0.5)", "conduction_bottom_at": "zone-boundary point k = (1, 0, 0)", "least_direct_gap_eV": 3.54, "least_direct_gap_at": "zone-boundary point k = (1, 0, 0)", "band_gap_with_spin_orbit_eV": null}, "ground_state": {"method": "r²SCAN", "program": "dft", "energy_above_hull_meV_per_atom": 19, "band_gap_eV": 0.8, "band_gap_with_spin_orbit_eV": 0.67, "magnetic_order": "ferromagnetic", "kind_of_order_is_decided_in_this_method": false}, "notes_on_the_results": {"notes": ["The valence top is in the minority spin, and the conduction bottom in the other.", "HSE06 with spin–orbit coupling isn't set up here for magnets. The change that the coupling makes in r²SCAN would leave a gap of 3.28 eV, but what it does to this partly filled shell there needn't hold in HSE06.", "The remaining notes are on the crystal's structure and ground state.", "Another structure of this formula, one built by analogy with a form of Pb₂TmSbO₆, in space group C2/c, lies 6 meV per atom below the crystal.", "The magnetic order is undecided, since the lowest states are too close to rank with confidence.", "The gap depends on the order: in r²SCAN and on the same k-points, another state, with opposed spins and no net moment, has a gap that is 0.06 eV wider."]}, "run_times": {"this_property": ["HSE06 single point with band energies (10 atoms, 48 k-points, bands at 10 k-points, spin-polarised): 4.1 min on 16 vCPUs (AMD EPYC)."]}}